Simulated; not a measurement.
{"formula": "LaTaO4", "space_group": "C2/c", "property": "surface energy and band edges", "of": {"face": "(0 1 0)", "termination": "2 O, with La at 0.81 Å beneath it as cut"}, "method": {"name": "r²SCAN on a slab, with HSE06 for the band edges that are marked so", "program": "dft", "known_error": "In our tests on ten faces, ionisation energies were on average 0.4 eV off in HSE06 and 0.8 in r²SCAN, and up to 1.1 and 1.7 too low (MgO), and seven faces' affinities 0.3 and 0.4 eV off on average, and up to 0.9 and 1.2; the surface energy is untested."}, "notes": ["The cut breaks 13.8 La–O (2.51 Å) bonds per nm², for the two new faces together.", "The slab is bare and stoichiometric. A learned potential (PET-OMat) chose its cut and starting positions, from which r²SCAN relaxed it, with its middle held. A reconstruction may have been missed.", "The values leave out spin–orbit coupling.", "The remaining notes are on the crystal's structure and ground state.", "In a wide-gap oxide of Ti, V, Nb, Ta, Mo or W, the gap in r²SCAN is typically 0 to 15% below the measured edge of absorption, by our tests."], "structure": {"cell": {"a": 7.251, "b": 11.479, "c": 5.153, "beta": 129.34}, "sites": [["La", "4e", 0, 0.1328, 0.25], ["Ta", "4e", 0, 0.5969, 0.25], ["O", "8f", 0.1483, 0.2967, 0.6623], ["O", "8f", 0.2299, 0.4683, 0.196]], "relaxed_in": "r²SCAN", "starting_structure": "a calculated one from the Alexandria database", "slab": {"atoms": 36, "thickness_A": 17.2, "surface_cell": {"a": 5.15, "b": 5.64, "gamma": 95.7}}}, "values": {"surface_energy_J_per_m2": 0.69, "ionisation_energy_eV": 7.16, "electron_affinity_eV": 2.53, "ionisation_energy_hse06_eV": 7.9, "electron_affinity_hse06_eV": 2.21, "gap_at_face_eV": 4.64, "tensile_surface_stress_averaged_over_directions_N_per_m": 1.1, "outer_atoms_move_out_from_slab_middle_A": {"O": -0.04}}, "ground_state": {"method": "r²SCAN", "program": "dft", "energy_above_hull_meV_per_atom": 0, "magnetic_order": "none"}, "run_times": {"this_property": ["The learned potential PET-OMat, first guess at the structure, which DFT may not use (12 atoms): 14 s on 4 vCPUs (AMD EPYC).", "The learned potential PET-OMat, screening and relaxations of candidate slabs, 3 runs (at most 128 atoms): from 86 s (1 face) to 11 min (14 faces) on 16 vCPUs (AMD EPYC), summing to 13 min.", "r²SCAN relaxation in a fixed cell, 6 runs (cell with vacuum): from 9 s (24 atoms, 12 k-points, 6 steps) to 41 s (60 atoms, 9 k-points, 8 steps) on 16 vCPUs (AMD EPYC), summing to 2.1 min.", "r²SCAN single point, 7 runs: from 10 s (12 atoms, 60 k-points) to 30 s (36 atoms, 6 k-points, cell with vacuum) on 4 vCPUs, summing to 2.1 min.", "r²SCAN single point, 5 runs (cell with vacuum): from 10 s (36 atoms, 16 k-points) to 20 s (60 atoms, 12 k-points) on 16 vCPUs (AMD EPYC), summing to 75 s.", "r²SCAN single point with band energies, 3 runs (cell with vacuum): from 38 s (36 atoms, 16 k-points, bands at 38 k-points) to 79 s (60 atoms, 12 k-points, bands at 29 k-points) on 16 vCPUs (AMD EPYC), summing to 2.6 min.", "r²SCAN single point with band energies, 2 runs (12 atoms, bands at 1 k-point): 8 s (36 k-points) and 9 s (45 k-points) on 4 vCPUs (AMD EPYC).", "HSE06 single point with band energies (12 atoms, 36 k-points, bands at 5 k-points): 13 s on 16 vCPUs (AMD EPYC).", "HSE06 single point, 3 runs (cell with vacuum): from 26 s (24 atoms, 9 k-points) to 34 s (36 atoms, 6 k-points) on 16 vCPUs (AMD EPYC), summing to 92 s.", "Together these used 5.8 vCPU-hours.", "These runs were for 3 cuts of its faces together."]}}